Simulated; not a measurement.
{"formula": "LiO2", "space_group": "Pbca", "property": "lattice thermal conductivity", "of": {"temperature_K": 600}, "method": {"name": "the phonons' Boltzmann equation with three-phonon, four-phonon and isotope scattering but none by spins, and wave-like tunnelling between branches, on forces from r²SCAN", "program": "The DFT code, phono3py 4.13 and FourPhonon 1.3, with our own scripts for the force constants", "known_error": "In our tests near 300 K, some in PBEsol, crystals that were too anharmonic for this method or had imaginary modes came out at 0.3 to 4 times the measured value."}, "notes": ["The forces are those of the antiferromagnetic state that was calculated, at 0 K. Heat that the spins carry is left out, and so is their scattering of phonons. That scattering would lower the lattice's part, above all where the spins are disordered. In our test at 300 K, MnF₂, MnO and MnTe, and NiO and Fe₂O₃ with a U, came out at 0.7 to 1.4 times their measured conductivities, but Cr₂O₃ at 3.4 times.", "Wavevectors q are in the reciprocal axes of the conventional cell.", "The remaining notes are on the crystal's structure and ground state.", "Where the moments lie on non-metals, the gap in r²SCAN can be far narrower than a hybrid functional's.", "r²SCAN can choose the wrong magnetic order, or give one to a crystal that really has none."], "caution": "Some of these results are doubtful; see the notes after them.", "structure": {"cell": {"a": 4.797, "b": 4.857, "c": 4.929}, "sites": [["Li", "4a", 0, 0, 0], ["O", "8c", 0.0882, 0.0932, 0.451]], "relaxed_in": "r²SCAN", "starting_structure": "a guess, made by putting other elements into another crystal's structure, and relaxing or resizing it with learned potentials"}, "values": {"conductivity_W_per_m_K": null}, "ground_state": {"method": "r²SCAN", "program": "dft", "energy_above_hull_meV_per_atom": 79, "magnetic_order": "antiferromagnetic", "kind_of_order_is_decided_in_this_method": false}, "notes_on_the_results": {"notes": ["The conductivity isn't settled, since in displacements as large as thermal motion's at 600 K the cubic forces are 38.6% of the harmonic ones, and we trust force constants of the lattice at rest only up to 30%. The fitted force constants give no imaginary phonon.", "Its phonons' widths are on average 72.1% of their frequencies, counting none as over 100%, where we trust this perturbation theory only up to 8%. Without four-phonon scattering, whose calculated rates are unsure once they are so high, the mean width would be 20.5%. The solution itself came to 1.09 W/(m K), as a mean over directions. That and the figures below may be far off, and count as no values. In our tests, crystals that were too anharmonic mostly came out at 0.4 to 0.9 times their measured conductivities, but CuI at 4 times. The force constants were fitted to the forces in 118 randomly displaced supercells, without the long-range forces of Born charges, which couldn't be calculated.", "By direction, the solution came to 1.29 W/(m K) along a, 1.52 along b and 0.46 along c.", "The heat capacity is 3.97 MJ/(m³ K). In displacements as large as classical thermal motion's, the cubic forces are 39% of the harmonic ones. The strongest bonds set that figure, which says little of a loosely held atom. Over all the modes, most of which carry little heat, the phonons' widths are on average 72.1% of their frequencies, and would be 20.5% without four-phonon scattering. Four-phonon collisions make 57% of the scattering of those that carry the heat.", "Half of the heat is carried by phonons below 76 cm⁻¹, and nine tenths below 295, in a spectrum that reaches 1232 and whose widest gap runs from 445 to 1133. Half is carried by free paths of over 0.20 nm, in modes that hold 0.91% of the heat capacity. Half is carried by phonons that are faster than 3.3 km/s, and half by those that live longer than 0.07 ps. These medians follow whichever modes still carry the heat, so more scattering can raise them. Those figures are of the mean over directions. In the worst one, half of the heat is carried by modes that hold 0.74% of the heat capacity, and the carriers' velocities have a median component that way of 2.0 km/s, and their lifetimes a median of 0.05 ps. In the best, those are 1.7%, 2.5 km/s and 0.06 ps.", "By frequency, in steps of 50 cm⁻¹ from zero, the shares of the heat are 37, 17, 3, 6, 13, 17 and 4%, with 3% above 350. By branch, counted from the lowest at each wavevector, the first 6 carry 8, 42, 5, 1, 1 and 0%, and the other 30 together 43%.", "These are the 8 modes with the largest shares of the heat on this mesh of 729 wavevectors, each with its number of equivalent wavevectors, its frequency, speed and lifetime, and their joint share: branch 2 at q = (1/9, 0, 0), ×2, 36 cm⁻¹, 4.6 km/s, 3.1 ps, 9.3%; branch 2 at q = (1/9, 1/9, 0), ×4, 48 cm⁻¹, 4.3 km/s, 1.4 ps, 6.4%; branch 2 at q = (0, 1/9, 0), ×2, 34 cm⁻¹, 4.4 km/s, 2.0 ps, 5.5%; branch 2 at q = (1/9, 0, 1/9), ×4, 39 cm⁻¹, 4.3 km/s, 0.81 ps, 3.6%; branch 2 at q = (1/9, 1/9, 1/9), ×8, 50 cm⁻¹, 4.1 km/s, 0.48 ps, 3.5%; branch 2 at q = (0, 1/9, 1/9), ×4, 37 cm⁻¹, 4.2 km/s, 0.57 ps, 2.4%; branch 2 at q = (2/9, 0, 0), ×2, 70 cm⁻¹, 4.3 km/s, 1.2 ps, 2.2%; branch 2 at q = (2/9, 0, 1/9), ×4, 72 cm⁻¹, 4.3 km/s, 0.63 ps, 2.1%. The modes nearest Γ also stand for the longer waves that the mesh misses, so their shares, and those of the lowest frequencies, depend on the mesh. The four-phonon rates are sampled at random, so the lifetime and share of a mode that is scattered mostly that way can be far off.", "It would be 84% higher without four-phonon scattering, the same with one isotope of each element, and the same by relaxation times, which treat every collision as resisting the flow. Tunnelling between modes gives 88% of it, or 0.96 W/(m K), which is left out of the shares of the heat above. In grains of 100 nm, whose walls scatter every phonon, it is 1.09 W/(m K), or 100% as much. That includes 0.96 W/(m K) of tunnelling, which was calculated again with the walls' scattering added to the modes' widths. Of the heat in those grains, tunnelling aside, half is carried below 77 cm⁻¹ and nine tenths below 295, and the lowest three branches carry 53%. With tunnelling, the conductivity within such a grain is 1.29 W/(m K) along a, 1.51 along b and 0.46 along c. Tunnelling isn't calculated again for the mean values without four-phonon scattering and with one isotope of each element, but is held at 0.96 W/(m K).", "By the fitted force constants, the lowest optical mode at Γ is 99 cm⁻¹, with 67% of its kinetic energy on O and 33% on Li; and the lowest mode of the waves that double the cell, at q = (0, 0, 1/2), is 50 cm⁻¹, moving the atoms mostly along a, with 73% of its kinetic energy on O and 27% on Li. A mode can be low because its atoms are heavy, so these shares needn't show which atom is held most loosely.", "At 600 K its phonons are strongly damped. Heat then also shifts their frequencies, which is left out, and can change the value by a third or more. The widths and the four-phonon share may be too high, and the conductivity too low, since the crystal has stiff bonds, with phonons up to 1232 cm⁻¹, and where such bonds swing, as in a molecular ion, this method can overstate four-phonon scattering.", "A separate calculation of its harmonic spectrum, by frozen waves, found no imaginary mode at its own wavevectors.", "The remaining notes are on the crystal's structure and ground state.", "The crystal's relaxation began in space group Pa-3 with 12 atoms in the primitive cell, and didn't keep that symmetry.", "Another structure of this formula, one from the Materials Project in space group Pnnm, lies 39 meV per atom below the crystal.", "The magnetic order is undecided, since the lowest states are too close to rank with confidence."]}, "run_times": {"this_property": ["Drawing of randomly displaced supercells: 2 s on 4 vCPUs (AMD EPYC).", "r²SCAN single point, 122 runs (spin-polarised): from 15 s (36 atoms, 48 k-points) to 3.5 min (60 atoms, 45 k-points) on 16 vCPUs, summing to 2.0 h.", "PBEsol single point (12 atoms, 96 k-points, spin-polarised): 7 s on 4 vCPUs (Intel Xeon).", "PBEsol single point (12 atoms, 784 k-points, spin-polarised): 10 s on 16 vCPUs (Intel Xeon).", "PBEsol relaxation, 3 runs (12 atoms, 320 k-points, spin-polarised): from 4 s (2 steps) to 14 s (12 steps) on 16 vCPUs (AMD EPYC), summing to 31 s.", "PBEsol single point with band energies (12 atoms, 784 k-points, bands at 354 k-points, spin-polarised): 8 s on 16 vCPUs (AMD EPYC).", "phono3py and FourPhonon, phonon Boltzmann transport with three-phonon scattering and randomly sampled four-phonon processes, after a fit of force constants to given forces (12 atoms, 729 three-phonon q-points): 4.5 min on 16 vCPUs (AMD EPYC).", "Together these used 33 vCPU-hours."]}}